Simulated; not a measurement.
{"formula": "ScZrFe10", "space_group": "Pmmm", "property": "orbital make-up of the electronic states", "method": {"name": "r²SCAN, with Löwdin's projections of the states", "program": "our DFT code", "known_error": "In our tests on 61 crystals, our DFT code and VASP agreed within 0.05 eV on a centre and 1 point on a share nine times in ten, but another choice of orbitals often changes a share by 10 to 60% of itself, and typically moves a centre by 0.1 eV, or by 0.3 for an early metal's d and 0.7 for a metal's p."}, "notes": ["Our DFT code projects the states on free atoms' orbitals, made orthogonal by Löwdin's method, and our own script averages over energy, so counts and shares are approximate.", "A shell's centre is the mean energy of the middle 80% of its filled states, over all its element's atoms, and its marks are the means around their 10% and 90% points. Its count includes its share of the bonds, so a formally empty shell has one too.", "Energies are from the Fermi level, and states are counted down to −12 eV, or −17 for Sc 3d and Zr 4d. A shell may have gaps between its marks, so its centre is a mean and needn't be a level. Weight in a distant band can pull a mark far out, and the centre too.", "Densities of states are of both spins, and are converged to about 5%, except beside narrow peaks and in dips. Those at the Fermi level are averaged over about 0.1 eV, so beside a steep edge they take in its tail.", "The rest of the states lies in shells that aren't named, such as most elements' outer s, or in no orbital, as between the atoms. Most metals' empty p shells aren't projected on, so their neighbours' counts and shares take in part of that weight.", "The d shell of Sc is wide enough to take in part of the neighbours' states, so its weight in the filled states and at the Fermi level can be too high.", "The remaining notes are on the crystal's structure and ground state.", "r²SCAN puts the magnetic metals Cr, Fe and Co too low in energy beside many of their compounds, so one that has been made can seem unstable, most of all where that element is among its competing phases.", "r²SCAN can give a metal moments that are too large, or that the real one lacks, and can choose the wrong order."], "values": {"filled_shells": {"Sc 3d": {"electrons_per_atom": 1.9, "centre_eV": -1.83, "lower_mark_eV": -4.2, "upper_mark_eV": -0.4}, "Zr 4d": {"electrons_per_atom": 3.1, "centre_eV": -2.3, "lower_mark_eV": -4.5, "upper_mark_eV": -0.6}, "Fe 3d": {"electrons_per_atom": 6.8, "centre_eV": -2.33, "lower_mark_eV": -4.2, "upper_mark_eV": -0.7}}, "states_at_the_fermi_level_per_eV_per_atom": 0.52, "mean_states_per_eV_per_atom_in_ranges_from_the_fermi_level": {"−1.5 to 0 eV": 1.36, "−0.3 to 0 eV": 0.81, "0 to 0.3 eV": 0.48, "0 to 1.5 eV": 0.69}, "shares_at_the_fermi_level_percent": {"Fe 3d": 67, "Zr 4d": 6, "Sc 3d": 5, "the rest": 22}, "states_at_the_fermi_level_per_eV_per_atom_of_its_element": {"Sc 3d": 0.33, "Zr 4d": 0.37, "Fe 3d": 0.41}}, "structure": {"cell": {"a": 3.982, "b": 4.915, "c": 8.513}, "sites": [["Sc", "1a", 0, 0, 0], ["Zr", "1g", 0, 0.5, 0.5], ["Fe", "1d", 0.5, 0, 0.5], ["Fe", "1f", 0.5, 0.5, 0], ["Fe", "2q", 0, 0, 0.3326], ["Fe", "2r", 0, 0.5, 0.166], ["Fe", "4v", 0.5, 0.2504, 0.2502]], "relaxed_in": "r²SCAN", "starting_structure": "a guess, made by putting other elements into a structure that a learned potential had relaxed, and scaling its cell"}, "ground_state": {"method": "r²SCAN", "program": "our DFT code", "energy_above_hull_meV_per_atom": 95, "magnetic_order": "ferrimagnetic"}, "notes_on_the_results": {"notes": ["Within 1.5 eV of the Fermi level the density of states, per eV and atom and averaged over about 0.1 eV, is highest (1.83) at −0.95 eV. Within 1.5 eV of the Fermi level it is lowest (0.47) at +0.10 eV."]}, "run_times": {"this_property": ["Our DFT code, r²SCAN single point with density of states (12 atoms, 252 k-points, 1,904-point k-mesh for the density of states, spin-polarised): 77 s on 16 vCPUs (AMD EPYC)."]}}